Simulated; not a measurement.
{"formula": "TaRuSe4", "space_group": "Pmn2_1", "property": "magnetic moments under pressure", "method": {"name": "r²SCAN+rVV10, from cells of slightly less and more volume with the shape and atoms relaxed, at 0 K", "program": "dft", "known_error": "In our tests of r²SCAN on three strongly magnetic metals, the net moment's fall with pressure was within 12% of the measured one in two of them, but three times too small in YFe₂, and in 29 crystals whose d ln m/d ln V was 1 or more, another meta-GGA found no magnetic order in half, and typically differed by a factor of two in the rest."}, "notes": ["Its molecules, chains or layers are only weakly bound to one another, so the modulus, and any slope per GPa, is rough.", "The values leave out spin–orbit coupling.", "The remaining notes are on the crystal's structure and ground state.", "The magnetic orders were compared without spin–orbit coupling, which is strong on Ru, and can change which is lowest.", "r²SCAN+rVV10 can give a metal moments that are too large, or that the real one lacks, and can choose the wrong order."], "caution": "The crystal's structure or ground state is in some doubt; see the notes after the results.", "values": {"log_moment_slope_with_log_volume": 0.64, "hydrostatic_bulk_modulus_GPa": 33.8}, "structure": {"cell": {"a": 3.462, "b": 11.839, "c": 12.611}, "sites": [["Ru", "2a", 0, 0.0384, 0], ["Ru", "2a", 0, 0.2494, 0.4892], ["Ta", "2a", 0, 0.5517, 0.9972], ["Ta", "2a", 0, 0.7623, 0.4937], ["Se", "2a", 0, 0.0637, 0.3899], ["Se", "2a", 0, 0.184, 0.8546], ["Se", "2a", 0, 0.3504, 0.1074], ["Se", "2a", 0, 0.3939, 0.6361], ["Se", "2a", 0, 0.5609, 0.3848], ["Se", "2a", 0, 0.6951, 0.8541], ["Se", "2a", 0, 0.8529, 0.0991], ["Se", "2a", 0, 0.9072, 0.6354]], "relaxed_in": "r²SCAN+rVV10", "starting_structure": "a guess, made by putting other elements into another crystal's structure, and relaxing or resizing it with learned potentials"}, "ground_state": {"method": "r²SCAN+rVV10", "program": "dft", "energy_above_hull_meV_per_atom": 27, "magnetic_order": "ferrimagnetic", "kind_of_order_is_decided_in_this_method": false}, "notes_on_the_results": {"notes": ["With 2% less and more volume (steps of 0.02 in ln V), and the shape and atoms relaxed, in the same magnetic order, the pressure changes by +0.75 and −0.60 GPa, which is a bulk modulus of 33.8 GPa. Each 1% of volume changes a by 0.11%, b by 0.09% and c by 0.80%.", "The integral of the spin density's size, which is 0.14 μB per atom, changes by −1.37% when squeezed and by +1.19% when stretched, so d ln m/d ln V is 0.64. The net moment changes by +0.003 and −0.002 μB per formula unit.", "The remaining notes are on the crystal's structure and ground state.", "The magnetic order is undecided, since the lowest states are too close to rank with confidence. Its opposed Ru moments are equal, as in an antiferromagnet, and it counts as ferrimagnetic only because no symmetry relates their sites.", "Spin–orbit coupling takes the ground state's density of states at the Fermi level from 0.23 to 0.15 per eV per atom."]}, "run_times": {"this_property": ["r²SCAN+rVV10 relaxation in a fixed cell, 6 runs (24 atoms, 180 k-points, spin-polarised): from 4.7 min (3 steps) to 11 min (6 steps) on 16 vCPUs, summing to 46 min."]}}